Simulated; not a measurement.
{"formula": "Ba2Cu2ZrS5", "space_group": "C2/m", "property": "refractive index and optical absorption", "method": {"name": "r²SCAN by independent particles, moved to HSE06's gap, without excitons, local fields, phonons or spin–orbit coupling", "program": "dft", "known_error": "In our tests on 54 crystals with direct gaps over 1.2 eV, it missed the refractive index measured below the gap by 3% on average, while Abbe numbers were about a quarter too high, and absorption near the edge was often only half the measured."}, "notes": ["The onsets share the error of HSE06's gap. In our tests on nine compounds of Cu with an early transition metal, HSE06 was usually too wide, by 0.3 eV on average, and in two such oxides of Ag it was within 0.25.", "The remaining notes are on the crystal's structure and ground state.", "r²SCAN puts Cu's and Ag's filled d levels too high, so such a compound's gap is typically 0.6 to 1.1 eV too narrow, and can close."], "caution": "Some of these results are doubtful; see the notes after them.", "values": {"refractive_index_at_long_wavelengths": 2.7, "electronic_permittivity": 7.28, "refractive_index_at_589_nm": 2.93, "refractive_index_at_589_nm_by_polarisation": {"at 11° from a": 2.64, "along b": 2.93, "at 15° from c": 3.19}, "birefringence_at_long_wavelengths": 0.291, "birefringence_at_589_nm": 0.543, "abbe_number": null, "onset_of_direct_absorption_at_1_per_μm_eV": 1.25, "onset_above_band_gap_eV": 0.29, "onset_of_direct_absorption_at_10_per_μm_eV": 2.63, "direct_absorption_at_589_nm_per_μm": 2.5, "efficiency_of_an_ideal_solar_cell_0.5_μm_thick_by_direct_absorption_percent": 21.8}, "structure": {"cell": {"a": 13.687, "b": 3.954, "c": 9.175, "beta": 116}, "sites": [["Ba", "4i", 0.1784, 0, 0.701], ["Cu", "4i", 0.4496, 0, 0.7099], ["Zr", "2a", 0, 0, 0], ["S", "2d", 0, 0.5, 0.5], ["S", "4i", 0.1423, 0, 0.2995], ["S", "4i", 0.3906, 0, 0.0547]], "relaxed_in": "r²SCAN", "starting_structure": "a calculated one, made by putting other elements into a structure from the Materials Project or the Crystallography Open Database and relaxing it with the learned potential PET-OMat"}, "ground_state": {"method": "r²SCAN", "program": "dft", "energy_above_hull_meV_per_atom": 0, "magnetic_order": "none"}, "notes_on_the_results": {"notes": ["Every transition is moved up by 0.67 eV, which makes the least direct gap 1.18 eV, as in HSE06. The band gap in HSE06 is 0.96 eV, and without phonons nothing is absorbed between the two.", "The transition across r²SCAN's least direct gap, at Γ, is weak: its Kane energy 2|p|²/m is 0.02 eV, as a mean over polarisations. The first transition at that point whose mean Kane energy is 1 eV or more lies 2.72 eV higher.", "Some polarisation reaches 1 per μm at 1.23 eV, and at 1.35 eV all of them do, a spread of 0.12 eV. The first polarisation lies at 20° from c and the last nearly perpendicular to the bc plane, 77° apart.", "Up to 8 eV, the mean ε₂, smoothed, has peaks of 1.0 at 1.8 eV, 9.6 at 2.8 eV and 7.8 at 5.9 eV.", "Light of 589 nm lies above the direct gap, so the index there is the real part of a complex one, which we haven't tested and which can change fast with the wavelength. The mean index rises by 0.6558 from 656 to 486 nm, for an Abbe number of 2.9, which doesn't count, since the crystal absorbs at or near those wavelengths.", "Sunlight (AM1.5G) offers 50.5 mA/cm² above the band gap of 0.96 eV, of which a film 500 nm thick on a mirror, with no reflection at its front, absorbs 35.8 by direct transitions. With only the radiative loss of a perfect absorber with that gap, a film's efficiency would be 21.8%. That is as uncertain as the absorption near the edge.", "The shift exceeds the gap that it corrects, so the strength of the absorption near the edge is uncertain."]}, "run_times": {"this_property": ["HSE06 single point with band energies (10 atoms, 81 k-points, bands at 6 k-points): 38 s on 16 vCPUs (AMD EPYC).", "HSE06 single point (10 atoms, 81 k-points): 79 s on 16 vCPUs (AMD EPYC).", "r²SCAN single point with independent-particle optics, 2 runs (10 atoms, 144 k-points): 23 s (1 k-point for the optics, 30 empty bands) and 10 min (58 empty bands) on 4 vCPUs (AMD EPYC).", "Together these used 73 vCPU-minutes."]}}